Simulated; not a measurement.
{"formula": "Ca3Zn4Ge4", "space_group": "Immm", "property": "Bader charges", "method": {"name": "r²SCAN, with Bader's analysis of the density", "program": "our DFT code", "known_error": "In our tests on over 100 crystals, our DFT code's and VASP's mean charges of an element differed by 0.01 e in the median, and by about 0.3 e at most, in perchlorates, where our DFT code's match a calculation with all the electrons."}, "notes": ["Sites are numbered by element in the order of the structure's list, and are given only where an element's atoms differ by 0.05 e or more.", "A Bader charge is not an oxidation state: in a salt it's usually smaller, and in an alloy it also counts how the atoms share the space.", "Our own script averages the atoms' charges, and gives any maximum of the density on a bond between two like atoms of a non-metal or metalloid to those atoms.", "Electrons between the atoms, as in an electride, count as an atom's unless the density has a maximum there."], "values": {"mean_charges_e": {"Ca": 1.36, "Zn": 0.07, "Ge": -1.09}, "charges_of_unlike_sites_e": {"Ge1": -1.19, "Ge2": -0.98}, "mean_basin_volumes_Å3": {"Ca": 13.9, "Zn": 16.7, "Ge": 26.5}}, "structure": {"cell": {"a": 4.444, "b": 6.74, "c": 14.31}, "sites": [["Ca", "2a", 0, 0, 0], ["Ca", "4j", 0.5, 0, 0.3761], ["Zn", "8l", 0, 0.3083, 0.3336], ["Ge", "4h", 0, 0.1869, 0.5], ["Ge", "4i", 0, 0, 0.2202]], "relaxed_in": "r²SCAN", "starting_structure": "a calculated one from the Alexandria database"}, "ground_state": {"method": "r²SCAN", "program": "our DFT code", "energy_above_hull_meV_per_atom": 21, "magnetic_order": "none"}, "run_times": {"this_property": ["Our DFT code, r²SCAN single point with Bader charges (11 atoms, 432 k-points): 37 s on 4 vCPUs (AMD EPYC)."]}}